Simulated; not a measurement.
{"formula": "Ca3Pd2Pt", "space_group": "P4/mmm", "property": "orbital make-up of the electronic states", "method": {"name": "r²SCAN, with Löwdin's projections of the states", "program": "our DFT code", "known_error": "In our tests on 61 crystals, our DFT code and VASP agreed within 0.05 eV on a centre and 1 point on a share nine times in ten, but another choice of orbitals often changes a share by 10 to 60% of itself, and typically moves a centre by 0.1 eV, or by 0.3 for an early metal's d and 0.7 for a metal's p."}, "notes": ["Our DFT code projects the states on free atoms' orbitals, made orthogonal by Löwdin's method, and our own script averages over energy, so counts and shares are approximate.", "A shell's centre is the mean energy of the middle 80% of its filled states, over all its element's atoms, and its marks are the means around their 10% and 90% points. Its count includes its share of the bonds, so a formally empty shell has one too.", "Energies are from the Fermi level, and states are counted down to −12 eV. A shell may have gaps between its marks, so its centre is a mean and needn't be a level. Weight in a distant band can pull a mark far out, and the centre too.", "Densities of states are of both spins, and are converged to about 5%, except beside narrow peaks and in dips. Those at the Fermi level are averaged over about 0.1 eV, so beside a steep edge they take in its tail.", "The empty d shell of Ca is projected on for the shares, and not for the counts.", "The d shell of Ca is wide enough to take in part of the neighbours' states, so its weight at the Fermi level can be too high.", "These states are calculated without spin–orbit coupling, which would split Pt 5d."], "caution": "Some of these results are doubtful; see the notes after them.", "values": {"filled_shells": {"Pd 4d": {"electrons_per_atom": 9.7, "centre_eV": -2.61, "lower_mark_eV": -3.3, "upper_mark_eV": -1.9}, "Pt 5d": {"electrons_per_atom": 9.5, "centre_eV": -2.65, "lower_mark_eV": -3.5, "upper_mark_eV": -1.7}}, "states_at_the_fermi_level_per_eV_per_atom": 0.27, "mean_states_per_eV_per_atom_in_ranges_from_the_fermi_level": {"−1.5 to 0 eV": 0.38, "−0.3 to 0 eV": 0.3, "0 to 0.3 eV": 0.26, "0 to 1.5 eV": 0.42}, "shares_at_the_fermi_level_percent": {"Ca 3d": 37, "Pd 4d": 16, "Pt 5d": 6, "the rest": 41}, "states_at_the_fermi_level_per_eV_per_atom_of_its_element": {"Ca 3d": 0.2, "Pd 4d": 0.13, "Pt 5d": 0.092}}, "structure": {"cell": {"a": 3.491, "c": 10.478}, "sites": [["Ca", "1a", 0, 0, 0], ["Ca", "2g", 0, 0, 0.3382], ["Pd", "2h", 0.5, 0.5, 0.1673], ["Pt", "1d", 0.5, 0.5, 0.5]], "relaxed_in": "r²SCAN", "starting_structure": "a calculated one from the Alexandria database"}, "ground_state": {"method": "r²SCAN", "program": "our DFT code", "energy_above_hull_meV_per_atom": 26, "magnetic_order": "none"}, "notes_on_the_results": {"notes": ["Within 1.5 eV of the Fermi level the density of states, per eV and atom and averaged over about 0.1 eV, is highest (0.65) at the lower end of that range. Within 1.5 eV of the Fermi level it is lowest (0.24) at +0.40 eV.", "The rest of the states lies in shells that aren't named, such as most elements' outer s, or in no orbital, as between the atoms. At the Fermi level it is so large that the named shells are a poor description. Most metals' empty p shells aren't projected on, so their neighbours' counts and shares take in part of that weight.", "The remaining notes are on the crystal's structure and ground state.", "Another structure of this formula, one from Alexandria in space group Cmmm, lies 5 meV per atom below the crystal."]}, "run_times": {"this_property": ["Our DFT code, r²SCAN single point with density of states, 2 runs (6 atoms, 400 k-points, 2,527-point k-mesh for the density of states): 30 to 41 s each on 4 vCPUs.", "Of these, the runs added for the analysis of the shells (methods run: r²SCAN) used 2.0 vCPU-minutes.", "Of these, the runs added for the analysis of the Fermi level (methods run: r²SCAN) used 2.7 vCPU-minutes.", "A calculation may also rest on runs that weren't added for it."]}}